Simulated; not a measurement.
{"material": "amorphous Co₅₅B₂₂Hf₁₈Sc₅", "nominal_atomic_percent": {"B": 22.0, "Co": 55.0, "Hf": 18.0, "Sc": 5.0}, "how_its_cells_were_made": "The learned potential PET-OMat-S 1.0 cooled 4 melts of about 100 atoms (starting temperature 3800 to 4300 K) at 110 to 120 K/ps, with its pressure corrected to DFT's, to 45% of their starting temperature, and then to 300 K in a few ps. VASP, in r²SCAN at one k-point, with collinear spin from a ferromagnetic start, then relaxed each glass's atoms and volume at 0 K. So fast a quench leaves more disorder than a real glass has, and the composition may really crystallise or unmix.", "cell": "Number 1 of 4. One cell's values scatter about the glass's.", "atoms_in_the_cell": {"B": 22, "Co": 55, "Hf": 18, "Sc": 5}, "structure": {"method": "A learned potential's quench, relaxed in r²SCAN by VASP.", "cubic_cell_side_angstrom": 10.589, "positions_angstrom": {"B": [[2.86, 10.13, 0.26], [9.93, 4.78, 9.96], [4.76, 0.79, 5.18], [10.08, 7.99, 10.15], [3.05, 4.57, 0.78], [4.73, 9.61, 2.43], [1.42, 7.92, 5.84], [8.99, 6.36, 9.72], [6.44, 1.32, 0.08], [10.33, 1.94, 3.76], [2.56, 10.26, 7.69], [9.94, 9.31, 8.94], [1.14, 2.24, 9.96], [6.42, 9.2, 1.87], [3.49, 8.49, 3.18], [8.56, 10.29, 9.35], [8.52, 3.71, 10.24], [3.83, 0.84, 8.0], [1.0, 5.12, 4.24], [8.3, 9.73, 2.17], [7.04, 2.63, 6.29], [5.26, 2.09, 1.05]], "Co": [[1.55, 8.21, 3.89], [8.75, 4.82, 8.4], [5.95, 2.43, 4.69], [0.8, 4.84, 8.47], [0.18, 1.12, 5.44], [6.48, 5.54, 1.96], [4.66, 7.61, 7.54], [8.48, 6.0, 3.63], [0.44, 10.57, 3.0], [7.52, 3.91, 3.29], [4.52, 5.98, 0.76], [4.35, 1.1, 3.22], [1.94, 1.73, 3.35], [8.35, 7.34, 5.46], [7.33, 8.71, 3.71], [3.65, 7.75, 5.27], [9.65, 8.4, 3.17], [1.52, 4.06, 2.41], [0.61, 10.07, 7.46], [1.07, 0.38, 0.78], [9.87, 3.99, 3.49], [8.2, 8.22, 9.54], [7.08, 3.24, 0.98], [8.51, 2.3, 4.77], [2.8, 10.2, 2.36], [1.33, 9.07, 9.58], [8.93, 0.27, 3.72], [4.87, 10.56, 0.76], [4.68, 1.61, 9.61], [7.09, 5.54, 10.21], [3.05, 4.37, 4.52], [8.44, 9.29, 7.42], [10.07, 2.93, 9.17], [9.08, 4.86, 1.32], [9.62, 9.71, 0.56], [2.45, 8.31, 7.41], [3.84, 9.44, 9.15], [7.4, 4.53, 5.74], [0.25, 6.33, 0.14], [1.21, 4.09, 0.16], [8.26, 1.58, 9.98], [5.32, 7.68, 2.47], [3.31, 2.26, 5.36], [5.03, 9.43, 4.36], [4.36, 9.95, 6.69], [0.12, 6.19, 2.62], [4.99, 3.9, 0.13], [4.99, 5.66, 8.78], [0.02, 6.73, 4.96], [2.33, 0.83, 9.31], [10.44, 0.66, 9.43], [3.52, 8.34, 0.92], [7.3, 10.06, 0.39], [5.34, 1.71, 7.0], [1.06, 3.22, 4.82]], "Hf": [[6.22, 10.4, 8.6], [1.06, 8.4, 1.46], [9.84, 4.58, 6.17], [2.88, 6.21, 2.73], [8.26, 7.38, 1.37], [7.0, 10.52, 5.59], [3.23, 3.6, 8.97], [4.81, 3.74, 2.82], [6.65, 3.23, 8.76], [9.99, 9.33, 5.44], [5.97, 6.5, 4.51], [2.39, 10.25, 5.11], [10.53, 7.22, 7.8], [7.25, 6.68, 7.7], [2.66, 6.66, 9.61], [1.35, 2.15, 7.3], [5.68, 7.94, 10.29], [2.92, 2.07, 1.03]], "Sc": [[2.23, 5.66, 6.5], [8.96, 1.35, 7.34], [5.05, 4.31, 6.39], [9.88, 2.22, 1.37], [6.84, 1.1, 2.58]]}}, "density": {"method": "The volume that VASP's r²SCAN gave after the learned potential's quench.", "known_error": "Against 31 measured amorphous metals it was 3% high on average, and its root-mean-square error in a change was 9%.", "g_per_cm3": 9.67}}